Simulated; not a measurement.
{"material": "amorphous Sc₀.₉Ba₀.₁O₁.₄₅ on GaN", "family": "amorphous insulators on GaN and silicon carbide", "design": {"channel": "GaN", "host": "Sc", "guest": "Ba", "share": 0.1, "nitrogen": 0}, "what": "band alignment of amorphous Sc₀.₉Ba₀.₁O₁.₄₅ on GaN(0001)", "method": "The line-up is the mean of 10 stacks in r²SCAN, and the insulator's edges are the median of 6 vibrating cells in dielectric-dependent PBE0. All were quenched with the learned potential PET-MAD. The channel's edges are HSE06's, with spin–orbit coupling. The code is our DFT code, but for the channel's lattice and spin–orbit shift and the permittivity, which are VASP's. The interfaces are abrupt, with no interlayer. A stack has a gap if r²SCAN gives it over 0.3 eV at its one k-point. The others are averaged in, and the barriers are unsound if they are the majority. VASP is version 6.6.1, in our patched build r9 for the channel, and our patched build r10 for the permittivity. Stacks and cells of the glass are tested by their structures, with limits of our own, and those that fail are left out of the means. A stack fails if no chain of bonds leads through its insulator, if it holds a molecule of N₂, or if it partly crystallised. A cell of the glass fails for either of the last two reasons, and also counts as partly crystallised if neighbouring cations' bond-order vectors q₆ overlap by over 0.5 on average. One with a bond between two anions is also run in r²SCAN on 2×2×2 k-points, and fails unless it has a gap of at least 0.5 eV there. Any that fail several tests are counted under only one. The method's own check against measurements was made without these tests. In 2 of the 6 cells of the glass that count, the conduction edge passes over a different number of empty levels in the snapshot than at rest, so its shift with the vibrations is partly a change of level. PET-MAD gives forces in two ways, as the gradient of its energy and by a quicker direct prediction, which needn't agree with it. The glass alone was quenched with the gradient. The stacks, and the glasses in the method's own check against measurements, were quenched with the direct forces. On average, the middles of the stacks' films are 82% as dense as the glass. The optical permittivity is from r²SCAN in VASP.", "check_against_measurements": {"summary": "Barriers for holes were compared with 18 photoemission values from three groups, mostly of simple oxides on GaN. A change of insulator within one group's values was 0.63 eV off, against 1.03 eV for predicting no change, but among the metal oxides alone it was hardly better than predicting no change. Barriers for electrons failed the same check (1.6 eV off, no better than no change), and oxynitrides, the interface's own dipole and the other properties are unchecked.", "properties": {"barrier for holes": {"bar": "missed, with an error in a change of 0.63 eV, where 0.5 was allowed and predicting no change gives 1.03", "least_change_taken_as_resolved": "0.65 eV"}}, "failed": {"barrier for electrons": "an error in a change of 1.63 eV, against a bar of 0.50 and 1.60 for predicting no change"}}, "known_limit": "Against 12 measured cases on GaN and SiC, ten of this method's conduction edges were within about 0.8 eV, as often high as low. MgO's was about 3 eV too low, and that of an oxide of Al and Ti 1.5 eV too high. So a change in the barrier for electrons between insulators was no better than predicting none.", "caveats": ["By our own rule, a cell is partly crystallised if its cations' strongest Bragg peak is over half a perfect crystal's. Glassy ones have 0.15 to 0.4 of it, and some lie between.", "The hybrid's gaps of these glasses can miss those of real films by about 2 eV either way. Silica's is 9.9 eV against a measured 8.9 (Afanas'ev and Stesmans, 2000), and MgO's barriers on GaN are 2.3 eV for holes and 0.1 for electrons, against a measured 1.2 and 2.8 (Supardan and colleagues, 2019)."], "percent_of_stacks_with_a_gap": 100.0, "channel_gap_ev": 3.154, "values": {"electron_barrier_ev": 1.952, "hole_barrier_ev": 0.859, "insulator_gap_ev": 5.965, "density_g_cm3": 3.91, "optical_permittivity": 4.057}, "standard_errors_of_sampling": {"electron_barrier_ev": 0.153, "hole_barrier_ev": 0.146, "insulator_gap_ev": 0.075, "density_g_cm3": 0.02, "optical_permittivity": 0.025}, "tests_of_the_structures": {"stacks": {"calculated": 10, "passed": 10}, "cells_of_the_glass": {"calculated": 6, "passed": 6}}, "definitions": "The barrier for holes is the channel's valence edge less the insulator's, and that for electrons is the insulator's conduction edge less the channel's. By our own rule, the glass's valence edge passes over one filled level for every 20 anions, which in oxides usually puts it 0.2 to 0.7 eV under the highest, and with nitrogen can put it further. Its conduction edge passes over up to as many empty levels that are spread over fewer than ten atoms.", "run_times": ["r²SCAN and HSE06 on the channel's crystal in our DFT code (4 atoms): 11 s on 16 vCPUs (Intel Xeon).", "melt and quench of the insulator on the channel with PET-MAD, 10 runs (287 atoms): 832 to 2,219 s each on 16 vCPUs (AMD EPYC, Intel Xeon).", "r²SCAN relaxation of the stack in our DFT code, 10 runs (377 atoms): 445 to 1,213 s each on 16 vCPUs (AMD EPYC, Intel Xeon).", "melt, quench and vibrations of the glass with PET-MAD, on its energy's gradient, 6 runs (103 atoms): 3,689 to 4,053 s each on 4 vCPUs (AMD EPYC).", "r²SCAN relaxation of the glass in our DFT code, 6 runs (103 atoms): 90 to 482 s each on 16 vCPUs (AMD EPYC, Intel Xeon).", "levels of the glass in our DFT code, once with HSE06 and twice with dielectric-dependent PBE0, 6 runs (103 atoms): 260 to 535 s each on 16 vCPUs (AMD EPYC, Intel Xeon)."]}